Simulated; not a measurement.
{"formula": "Ti3Co5B2", "space_group": "P4/mbm", "property": "surface energy and work function", "of": {"face": "(3 1 0)", "terminations": ["half a plane of Co, with 2 Co at 0.19 Å, 2 Co at 0.41 Å, CoB at 0.83 Å, Ti at 1.00 Å, Ti at 1.13 Å, Ti2Co2B2 at 1.55 Å, Ti at 1.96 Å, Ti at 2.10 Å, CoB at 2.27 Å, 2 Co at 2.69 Å, 2 Co at 2.91 Å, 2 Co at 3.13 Å and CoB at 3.56 Å beneath it as cut", "half a plane of Co, with CoB at 0.38 Å, Ti at 0.55 Å, Ti at 0.69 Å, Ti2Co2B2 at 1.10 Å, Ti at 1.52 Å, Ti at 1.66 Å, CoB at 1.82 Å, 2 Co at 2.25 Å, 2 Co at 2.47 Å, 2 Co at 2.69 Å, CoB at 3.11 Å, Ti at 3.28 Å, Ti at 3.42 Å, Ti2Co2B2 at 3.83 Å, Ti at 4.24 Å, Ti at 4.38 Å, CoB at 4.55 Å, 2 Co at 4.97 Å and 2 Co at 5.20 Å beneath it as cut"]}, "method": {"name": "r²SCAN on a slab", "program": "dft", "known_error": "In our r²SCAN tests on four faces of Fe and Ni, work functions were 0.25 to 1.0 eV too low, and Fe's mean surface energy matched measurement; other magnets' are untested."}, "notes": ["The slab was started in the crystal's magnetic order, and no other was tried at the face.", "The surface stress is rough: in our test on one face of a metal, it went from 0.8 to 1.9 N/m with the mesh and the thickness.", "The moments are sizes, for each element's outermost atoms, however deep those lie. Each is within a sphere whose radius is about 0.4 of its atom's shortest bond, so a change in that bond at the face changes the value by that alone.", "The cut leaves half of one plane on each side, and a face that ends in a whole plane can have very different values.", "The cut breaks 37.8 Ti–Co (2.46 to 2.72 Å), 8.8 Co–Co (2.47 to 2.75 Å), 7.6 Co–B (2.06 to 2.09 Å), 7.6 Ti–B (2.49 to 2.60 Å) and 7.6 Ti–Ti (3.14 to 3.20 Å) bonds per nm², for the two new faces together.", "The slab's two sides differ, so its energy and stress are their means, and any pair of numbers is in the order of the terminations.", "The slab is bare and stoichiometric. A learned potential (PET-OMat) chose its cut and starting positions, from which r²SCAN relaxed it, with its middle held. A reconstruction may have been missed, and no other thickness was tried.", "The remaining notes are on the crystal's structure and ground state.", "r²SCAN puts the magnetic metals Cr, Fe and Co too low in energy beside many of their compounds, so one that has been made can seem unstable, most of all where that element is among its competing phases.", "r²SCAN can give a metal moments that are too large, or that the real one lacks, and can choose the wrong order."], "caution": "The crystal's structure or ground state is in some doubt; see the notes after the results.", "structure": {"cell": {"a": 8.576, "c": 2.943}, "sites": [["Ti", "2a", 0, 0, 0], ["Ti", "4g", 0.1749, 0.6749, 0], ["Co", "2c", 0, 0.5, 0.5], ["Co", "8j", 0.0692, 0.2201, 0.5], ["B", "4g", 0.3784, 0.8784, 0]], "relaxed_in": "r²SCAN", "starting_structure": "a measured one from the Crystallography Open Database", "slab": {"atoms": 80, "thickness_A": 10.9, "surface_cell": {"a": 2.94, "b": 26.95, "gamma": 90.0}}}, "values": {"mean_surface_energy_J_per_m2": 2.99, "work_function_eV": [4.38, 4.26], "mean_tensile_surface_stress_averaged_over_directions_N_per_m": 2.2, "outer_atoms_move_out_from_slab_middle_A": [{"Co": -0.21}, {"Co": -0.11}], "moment_within_spheres_of_topmost_atoms_μB": [{"Co": 1.2}, {"Co": 1.43}], "their_moment_within_spheres_in_the_crystal_μB": [{"Co": 0.97}, {"Co": 0.84}]}, "ground_state": {"method": "r²SCAN", "program": "dft", "energy_above_hull_meV_per_atom": 15, "magnetic_order": "antiferromagnetic"}, "notes_on_the_results": {"notes": ["Another cut of this face gives 2.95 J/m², as the mean of its two sides.", "The remaining notes are on the crystal's structure and ground state.", "In its magnetic order, a distortion strains the crystal by up to 1.0% and shifts atoms by up to 0.02 Å, which is averaged out in the structure that is given."]}, "run_times": {"this_property": ["The learned potential PET-OMat, first guess at the structure, which DFT may not use (40 atoms): 9 s on 4 vCPUs (AMD EPYC).", "The learned potential PET-OMat, screening and relaxations of candidate slabs, 3 runs (at most 96 atoms): from 95 s (1 face) to 4.0 min (3 faces) on 16 vCPUs (AMD EPYC), summing to 7.7 min.", "r²SCAN relaxation in a fixed cell, 6 runs (spin-polarised, cell with vacuum): from 2.5 min (40 atoms, 39 k-points, 5 steps) to 20 min (80 atoms, 26 k-points, 10 steps) on 16 vCPUs (AMD EPYC), summing to 70 min.", "r²SCAN single point, 9 runs (spin-polarised): from 2.2 min (40 atoms, 95 k-points, cell with vacuum) to 16 min (80 atoms, 57 k-points, cell with vacuum) on 16 vCPUs (AMD EPYC), summing to 70 min.", "Together these used 39 vCPU-hours.", "These runs were for 6 cuts of its faces together."]}}